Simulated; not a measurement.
{"formula": "BaGa(PO4)2", "space_group": "C2/m", "property": "lattice thermal conductivity", "of": {"temperature_K": 300}, "method": {"name": "harmonic phonons by finite displacements in r²SCAN", "program": "Our DFT code for the forces and phonopy 4.13 for the interpolation, with our own scripts for the force constants and sums", "known_error": "In our tests of r²SCAN, 11 of 136 crystals with a measured structure had an imaginary mode, and in 7 crystals whose lowest mode was at 20i to 73i cm⁻¹, VASP's lay within 9 cm⁻¹ of it."}, "notes": ["The electrons are smeared by 0.15 eV, which weakens any anomaly that comes from the Fermi surface.", "The k-points can move a metal's low modes far: in our tests a denser mesh raised one by half in one metal, and made a large imaginary one real in another.", "The spectrum is that of this magnetic state, and weak moments that the real metal lacks could hide an instability.", "Wavevectors q are in the reciprocal axes of the conventional cell.", "The remaining notes are on the crystal's structure and ground state.", "r²SCAN can give a metal moments that are too large, or that the real one lacks, and can choose the wrong order."], "caution": "Some of these results are doubtful; see the notes after them.", "values": {"conductivity_W_per_m_K": null}, "structure": {"cell": {"a": 8.073, "b": 5.167, "c": 7.777, "beta": 94.58}, "sites": [["Ba", "2a", 0, 0, 0], ["Ga", "2c", 0, 0, 0.5], ["P", "4i", 0.3749, 0, 0.7008], ["O", "4i", 0.2397, 0, 0.5498], ["O", "4i", 0.3142, 0, 0.881], ["O", "8j", 0.0171, 0.2563, 0.3168]], "relaxed_in": "r²SCAN", "starting_structure": "a calculated one from the Alexandria database"}, "ground_state": {"method": "r²SCAN", "program": "our DFT code", "energy_above_hull_meV_per_atom": 83, "magnetic_order": "ferromagnetic", "kind_of_order_is_decided_in_this_method": false}, "notes_on_the_results": {"notes": ["No conductivity was calculated, since the Boltzmann equation needs every phonon to be real.", "There are imaginary modes at 2 of the 6 wavevectors that were calculated. The lowest calculated mode is 55i cm⁻¹ at q = (1/2, 1/2, 1/2). It has 71% of its kinetic energy on O and 20% on P. O moves furthest. So in r²SCAN the crystal would distort at 0 K, but that functional can invent such a mode in a magnetic metal. In our test it gave a stable ferromagnet (hcp Co) a mode of about 250i cm⁻¹ in two codes, where PBEsol has a real one at 266 cm⁻¹.", "The remaining notes are on the crystal's structure and ground state.", "The magnetic order is undecided, since the lowest states are too close to rank with confidence.", "The ground state's Fermi level lies about 0.4 eV below a gap of about 5.5 eV, with 1 hole between them for every 12 atoms. The crystal's carriers and moments are those of holes in its anions' p bands. A functional without exact exchange spreads such holes too far, and so can a hybrid on the same symmetric structure. A real crystal would probably trap them, on single anions or in bonds between two, and not be a magnetic metal."]}, "run_times": {"this_property": ["Our DFT code, r²SCAN single point, 141 runs (spin-polarised): from 15 s (12 atoms, 384 k-points) to 5.9 min (24 atoms, 432 k-points) on 16 vCPUs, summing to 3.5 h.", "phonopy, phonon spectrum and thermal properties from given force constants (12 atoms): 2 s on 4 vCPUs (Intel Xeon).", "phonopy, phonon density of states from given force constants (12 atoms): 2 s on 4 vCPUs (Intel Xeon).", "Together these used 55 vCPU-hours."]}}